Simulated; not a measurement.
{"material": "HfRh on InAlP₂(001)", "family": "metallic compounds on III–V and II–VI semiconductors", "design": {"semiconductor": "InAlP2", "face": "(001)", "contact": "HfRh"}, "name": "HfRh on InAlP₂(001)", "semiconductor": "InAlP2", "semiconductor_face": "(001)", "contact": "HfRh", "contact_structure": "relaxed from COD 1522742", "contact_space_group": "Pm-3m", "spin": "none, so any magnetic order is left out", "terminating_element": null, "segregated_element": null, "method": "Periodic cells of alternating semiconductor and contact, each with two interfaces and its own orientation of the contact, which takes the strain. The learned potential PET-MAD chose each cell's endings and arrangement. Our DFT code then relaxed all but the semiconductor's middle in r²SCAN (PAW, 480 eV). A barrier joins r²SCAN's Fermi level to the bulk's HSE06 band edges through the electrostatic potential in that middle, with spin–orbit coupling in the valence edge. It and the interface energy are means of the cell's two interfaces. The interface energy is against the bulk semiconductor and the strained contact, whose strain energy is the learned potential's, at the chemical potentials given, and against the pure element for any added atoms. A relaxation has settled once its forces are under 0.12 eV/Å and the next step promises under 0.03 eV, or once they are under 0.35 eV/Å and two steps have gained under 0.03 eV.", "check_against_measurements": {"summary": "This method failed its comparison with measurements on such contacts. Against 47 published barriers of cleanly laid contacts on III–V crystals, nearly all pure metals and two on an antimony-covered face, it was 0.30 eV off (root mean square), and 0.19 eV too low on average. The difference between two contacts on one crystal was 0.22 eV off, which is worse than the 0.17 eV of predicting none, though the difference between two semiconductors under one metal did beat that. These compounds, the ordered alloys and interface energies are unchecked. So these values are this method's, and aren't known to be a real contact's.", "properties": {}}, "notes": ["every interface is clean and at 0 K; the search lets the outer 3 to 4 Å of each crystal mix, which for a reactive metal can take up most or all of the contact, as that may be only 11 Å thick", "the search is short and can miss the lowest arrangement, and the barriers have no image lowering or band bending", "the k-mesh is shifted to leave out the zone's centre, so states at a band's very edge aren't sampled; a negative barrier means that the Fermi level lies in the band, and its size is rough", "VASP supplied the band edges' small steps from the k-mesh to the true extrema, and the spin–orbit shift", "InAlP₂ is an ordered crystal, which stands for the alloy with equal parts"], "caution": "Some of these results are doubtful; see the notes after them.", "electron_barrier_eV": 0.83, "hole_barrier_eV": 1.41, "hse06_band_gap_eV": 2.23, "interface_energy_J_per_m2": 0.05, "values_are": "means over the cells", "cells_without_a_result": 0, "barrier_standard_error_eV": 0.08, "barrier_standard_error_is": "from these cells' scatter", "chemical_potentials_against_the_elements_eV": {"In": -0.73, "Al": -0.73, "P": -0.37, "Hf": -0.87, "Rh": -0.87}, "cells": [{"contact_face": "(110)", "contact_strains_percent": [6.8, 0.7], "area_angstrom2": 96.6, "formula": "Al30Hf40In24P62Rh43", "electron_barrier_eV": 0.88, "hole_barrier_eV": 1.35, "interface_energy_J_per_m2": -0.13, "k_mesh": [6, 2, 1], "largest_force_eV_per_angstrom": 0.096, "relaxation_settled": true, "thickest_mixed_layer_angstrom": 1.2, "contact_atoms": 83, "contact_atoms_over_3.6_angstrom_from_the_semiconductors": 53, "structure_from_the_learned_potential": {"lattice_angstrom": [[4.012, 4.012, 0.0], [-12.035, 12.035, 0.0], [-3.312, 5.091, 41.957]], "species": ["Rh", "Rh", "Rh", "Hf", "Hf", "Rh", "Hf", "Hf", "Rh", "Rh", "Hf", "Hf", "P", "Rh", "Rh", "Rh", "Hf", "Hf", "Hf", "Hf", "Hf", "Rh", "Rh", "P", "Rh", "P", "P", "P", "P", "P", "P", "Al", "Al", "Al", "Al", "Al", "Al", "P", "P", "P", "P", "P", "P", "In", "In", "In", "In", "In", "In", "P", "P", "P", "P", "P", "P", "Al", "Al", "Al", "Al", "Al", "Al", "P", "P", "P", "P", "P", "P", "In", "In", "In", "In", "In", "In", "P", "P", "P", "P", "P", "P", "Al", "Al", "Al", "Al", "Al", "Al", "P", "P", "P", "P", "P", "P", "In", "In", "In", "In", "In", "In", "P", "P", "P", "P", "P", "P", "Al", "Al", "Al", "Al", "Al", "Al", "P", "P", "P", "P", "P", "P", "In", "In", "In", "In", "In", "In", "P", "P", "P", "P", "P", "P", "Al", "Al", "Al", "Al", "Al", "Al", "P", "P", "P", "P", "P", "P", "Rh", "Rh", "Hf", "Hf", "Hf", "Rh", "Rh", "Rh", "Hf", "Hf", "Rh", "Rh", "Hf", "Hf", "Rh", "Hf", "Rh", "Rh", "Hf", "Hf", "Rh", "Hf", "Rh", "Rh", "Rh", "Rh", "Rh", "Rh", "Rh", "Rh", "Hf", "Hf", "Hf", "Hf", "Hf", "Hf", "Rh", "Rh", "Rh", "Rh", "Rh", "Rh", "Hf", "Hf", "Hf", "Hf", "Hf", "Hf", "Rh", "Rh", "Rh", "Rh", "Rh", "Rh", "Hf", "Hf", "Hf", "Hf", "Hf", "Hf"], "cartesian_positions_angstrom": [[-9.28, 13.104, -17.017], [-5.949, 12.73, -16.951], [-0.895, 1.343, -16.744], [-1.308, 8.478, -16.527], [-4.575, 9.791, -17.014], [-3.273, 6.462, -16.576], [-1.967, 3.991, -16.477], [1.309, 3.311, -16.469], [-6.944, 8.158, -16.847], [-0.041, 6.008, -16.506], [-8.073, 10.574, -16.668], [-7.319, 15.115, -16.468], [-6.766, 11.85, -14.926], [-3.313, 8.971, -14.84], [-3.618, 4.195, -14.416], [-0.58, 4.151, -14.235], [-5.261, 7.085, -14.863], [1.888, 5.805, -14.312], [-9.277, 12.824, -14.42], [-4.248, 11.937, -14.499], [-1.966, 6.484, -14.199], [-6.129, 14.014, -14.273], [-6.073, 9.617, -14.34], [1.629, 3.136, -13.956], [3.83, 3.875, -13.906], [0.046, 2.066, -12.802], [-8.076, 9.988, -12.948], [-4.187, 9.95, -12.844], [-7.705, 13.96, -12.588], [-4.073, 6.076, -12.716], [0.02, 6.147, -12.585], [-7.978, 11.891, -11.433], [-4.026, 12.031, -11.471], [-7.961, 15.977, -11.345], [-4.042, 4.149, -11.334], [-4.019, 8.063, -11.397], [-0.04, 4.058, -11.36], [-6.051, 8.029, -10.14], [-9.964, 12.035, -10.101], [2.027, 4.02, -10.115], [-5.992, 11.975, -10.125], [-2.044, 8.076, -10.064], [-2.024, 4.046, -10.055], [-6.02, 14.007, -8.571], [-2.006, 6.058, -8.522], [-10.005, 14.05, -8.545], [-6.025, 10.003, -8.536], [-6.039, 6.064, -8.527], [2.003, 6.023, -8.543], [-4.026, 10.031, -6.984], [-8.036, 10.023, -6.999], [0.005, 6.02, -6.988], [-4.022, 6.026, -6.991], [-8.008, 14.041, -6.996], [0.009, 2.004, -7.007], [-4.012, 12.035, -5.692], [-8.024, 12.035, -5.692], [0.0, 8.024, -5.692], [-4.012, 8.024, -5.692], [0.0, 0.0, -5.692], [0.0, 4.012, -5.692], [-6.018, 12.035, -4.398], [-10.03, 12.035, -4.398], [-2.006, 8.024, -4.398], [-6.018, 8.024, -4.398], [2.006, 4.012, -4.398], [-2.006, 4.012, -4.398], [-6.018, 10.03, -2.846], [-6.018, 14.041, -2.846], [-2.006, 6.018, -2.846], [-2.006, 10.03, -2.846], [-10.03, 14.041, -2.846], [2.006, 6.018, -2.846], [-4.012, 10.03, -1.294], [-8.024, 10.03, -1.294], [0.0, 6.018, -1.294], [-4.012, 6.018, -1.294], [-8.024, 14.041, -1.294], [0.0, 2.006, -1.294], [-4.012, 12.035, 0.0], [-8.024, 12.035, 0.0], [0.0, 8.024, 0.0], [-4.012, 8.024, 0.0], [0.0, 0.0, 0.0], [0.0, 4.012, 0.0], [-6.018, 12.035, 1.294], [-10.03, 12.035, 1.294], [-2.006, 8.024, 1.294], [-6.018, 8.024, 1.294], [2.006, 4.012, 1.294], [-2.006, 4.012, 1.294], [-6.018, 10.03, 2.846], [-6.018, 14.041, 2.846], [-2.006, 6.018, 2.846], [-2.006, 10.03, 2.846], [-10.03, 14.041, 2.846], [2.006, 6.018, 2.846], [-4.012, 10.03, 4.398], [-8.024, 10.03, 4.398], [0.0, 6.018, 4.398], [-4.012, 6.018, 4.398], [-8.024, 14.041, 4.398], [0.0, 2.006, 4.398], [-4.012, 12.035, 5.692], [-8.024, 12.035, 5.692], [0.0, 8.024, 5.692], [-4.012, 8.024, 5.692], [0.0, 0.0, 5.692], [0.0, 4.012, 5.692], [-6.022, 12.007, 6.98], [-10.042, 12.008, 6.967], [-1.994, 8.041, 7.021], [-6.009, 7.974, 6.999], [2.003, 4.022, 6.986], [-2.001, 4.056, 7.014], [1.943, 1.984, 8.473], [-10.072, 10.004, 8.504], [-2.005, 2.031, 8.517], [-6.008, 9.989, 8.507], [-5.974, 6.011, 8.622], [-1.98, 6.063, 8.6], [-8.104, 13.952, 10.014], [-0.005, 1.967, 10.097], [-8.049, 9.976, 10.03], [0.066, 6.027, 10.137], [-4.039, 10.036, 10.106], [-3.949, 6.065, 10.222], [-8.114, 15.94, 11.282], [0.111, 3.98, 11.395], [-8.1, 11.952, 11.298], [-4.148, 12.047, 11.386], [-4.089, 8.115, 11.519], [-3.831, 4.013, 11.475], [-10.158, 11.571, 12.569], [2.064, 3.875, 12.817], [-1.671, 4.172, 12.935], [-6.223, 12.042, 12.84], [-6.211, 8.251, 12.831], [-1.894, 8.32, 12.763], [0.093, 7.667, 13.972], [-4.03, 8.592, 14.047], [0.575, 5.064, 14.717], [-2.635, 6.26, 14.122], [0.137, 0.387, 14.391], [-5.543, 6.225, 13.925], [-6.776, 10.055, 14.23], [-6.22, 13.916, 14.347], [-8.479, 12.269, 14.342], [-4.134, 11.361, 14.337], [1.896, 2.406, 14.743], [-1.215, 2.653, 14.667], [-2.099, 8.919, 16.087], [-5.503, 9.15, 16.301], [-0.999, 6.388, 16.358], [-8.688, 9.756, 16.441], [-10.177, 12.161, 16.612], [-6.713, 11.827, 16.53], [-8.099, 14.226, 16.654], [-2.663, 4.109, 16.308], [-4.026, 6.802, 16.462], [0.415, 2.734, 16.958], [2.688, 4.51, 16.736], [-3.578, 11.214, 16.834], [-1.199, 4.136, 18.584], [2.404, 2.217, 18.904], [-0.377, 8.5, 18.543], [-7.113, 9.456, 18.776], [-3.751, 8.94, 18.726], [-6.446, 13.926, 18.823], [1.04, 5.825, 18.294], [0.13, 0.461, 19.154], [-2.382, 6.555, 18.557], [-5.19, 11.434, 18.788], [-5.708, 6.919, 18.639], [-8.463, 11.914, 18.826], [2.507, 5.856, 20.685], [-9.977, 11.968, 21.075], [-0.653, 6.206, 20.761], [-3.369, 11.115, 20.922], [-4.083, 6.68, 20.883], [-6.858, 11.632, 21.049], [0.762, 3.58, 20.503], [-8.242, 14.247, 21.346], [-2.702, 4.204, 20.741], [-5.422, 9.128, 20.947], [-2.034, 8.645, 20.868], [-8.781, 9.618, 21.027], [2.167, 3.544, 22.976], [-6.26, 13.666, 23.218], [-0.918, 3.916, 22.902], [-3.67, 8.811, 23.18], [-0.351, 8.398, 22.982], [-7.041, 9.346, 23.18], [0.41, 1.286, 22.737], [-8.596, 11.967, 23.47], [1.069, 5.945, 22.93], [-5.749, 6.81, 23.185], [-2.37, 6.319, 23.07], [-5.04, 11.292, 23.18]]}, "structure_relaxed_in_r2scan": {"lattice_angstrom": [[4.012, 4.012, 0.0], [-12.035, 12.035, 0.0], [-3.273, 5.152, 41.969]], "species": ["Rh", "Rh", "Rh", "Hf", "Hf", "Rh", "Hf", "Hf", "Rh", "Rh", "Hf", "Hf", "P", "Rh", "Rh", "Rh", "Hf", "Hf", "Hf", "Hf", "Hf", "Rh", "Rh", "P", "Rh", "P", "P", "P", "P", "P", "P", "Al", "Al", "Al", "Al", "Al", "Al", "P", "P", "P", "P", "P", "P", "In", "In", "In", "In", "In", "In", "P", "P", "P", "P", "P", "P", "Al", "Al", "Al", "Al", "Al", "Al", "P", "P", "P", "P", "P", "P", "In", "In", "In", "In", "In", "In", "P", "P", "P", "P", "P", "P", "Al", "Al", "Al", "Al", "Al", "Al", "P", "P", "P", "P", "P", "P", "In", "In", "In", "In", "In", "In", "P", "P", "P", "P", "P", "P", "Al", "Al", "Al", "Al", "Al", "Al", "P", "P", "P", "P", "P", "P", "In", "In", "In", "In", "In", "In", "P", "P", "P", "P", "P", "P", "Al", "Al", "Al", "Al", "Al", "Al", "P", "P", "P", "P", "P", "P", "Rh", "Rh", "Hf", "Hf", "Hf", "Rh", "Rh", "Rh", "Hf", "Hf", "Rh", "Rh", "Hf", "Hf", "Rh", "Hf", "Rh", "Rh", "Hf", "Hf", "Rh", "Hf", "Rh", "Rh", "Rh", "Rh", "Rh", "Rh", "Rh", "Rh", "Hf", "Hf", "Hf", "Hf", "Hf", "Hf", "Rh", "Rh", "Rh", "Rh", "Rh", "Rh", "Hf", "Hf", "Hf", "Hf", "Hf", "Hf", "Rh", "Rh", "Rh", "Rh", "Rh", "Rh", "Hf", "Hf", "Hf", "Hf", "Hf", "Hf"], "cartesian_positions_angstrom": [[-9.333, 13.063, -17.002], [-6.04, 12.652, -16.953], [-0.883, 1.311, -16.777], [-1.37, 8.421, -16.528], [-4.648, 9.746, -16.99], [-3.369, 6.367, -16.595], [-1.966, 3.973, -16.473], [1.25, 3.234, -16.423], [-7.007, 8.097, -16.838], [-0.073, 6.025, -16.518], [-8.16, 10.508, -16.666], [-7.376, 15.043, -16.468], [-6.815, 11.788, -14.942], [-3.362, 8.915, -14.822], [-3.671, 4.128, -14.452], [-0.499, 4.24, -14.254], [-5.314, 7.062, -14.831], [2.0, 5.827, -14.362], [-9.318, 12.741, -14.402], [-4.305, 11.942, -14.492], [-2.012, 6.464, -14.203], [-6.228, 13.95, -14.291], [-6.112, 9.59, -14.296], [1.769, 3.24, -13.934], [4.028, 4.048, -13.746], [0.148, 2.193, -12.844], [-8.124, 9.966, -12.912], [-4.182, 9.95, -12.868], [-7.804, 13.929, -12.599], [-4.086, 6.022, -12.707], [0.069, 6.226, -12.653], [-7.99, 11.863, -11.402], [-3.998, 12.018, -11.467], [-7.943, 15.929, -11.307], [-4.019, 4.13, -11.29], [-4.02, 8.051, -11.442], [-0.026, 4.101, -11.411], [-6.025, 8.026, -10.14], [-9.961, 12.029, -10.066], [2.025, 4.052, -10.122], [-5.984, 11.968, -10.125], [-2.048, 8.07, -10.078], [-1.985, 4.071, -10.061], [-6.013, 13.992, -8.562], [-2.001, 6.071, -8.517], [-10.01, 14.074, -8.551], [-6.016, 9.998, -8.537], [-6.033, 6.055, -8.536], [2.023, 6.044, -8.544], [-4.018, 10.031, -6.98], [-8.027, 10.021, -6.993], [0.014, 6.026, -6.987], [-4.02, 6.024, -6.988], [-8.012, 14.041, -6.994], [0.015, 2.008, -6.995], [-4.012, 12.035, -5.692], [-8.024, 12.035, -5.692], [0.0, 8.024, -5.692], [-4.012, 8.024, -5.692], [0.0, 0.0, -5.692], [0.0, 4.012, -5.692], [-6.018, 12.035, -4.398], [-10.03, 12.035, -4.398], [-2.006, 8.024, -4.398], [-6.018, 8.024, -4.398], [2.006, 4.012, -4.398], [-2.006, 4.012, -4.398], [-6.018, 10.03, -2.846], [-6.018, 14.041, -2.846], [-2.006, 6.018, -2.846], [-2.006, 10.03, -2.846], [-10.03, 14.041, -2.846], [2.006, 6.018, -2.846], [-4.012, 10.03, -1.294], [-8.024, 10.03, -1.294], [0.0, 6.018, -1.294], [-4.012, 6.018, -1.294], [-8.024, 14.041, -1.294], [0.0, 2.006, -1.294], [-4.012, 12.035, 0.0], [-8.024, 12.035, 0.0], [0.0, 8.024, 0.0], [-4.012, 8.024, 0.0], [0.0, 0.0, 0.0], [0.0, 4.012, 0.0], [-6.018, 12.035, 1.294], [-10.03, 12.035, 1.294], [-2.006, 8.024, 1.294], [-6.018, 8.024, 1.294], [2.006, 4.012, 1.294], [-2.006, 4.012, 1.294], [-6.018, 10.03, 2.846], [-6.018, 14.041, 2.846], [-2.006, 6.018, 2.846], [-2.006, 10.03, 2.846], [-10.03, 14.041, 2.846], [2.006, 6.018, 2.846], [-4.012, 10.03, 4.398], [-8.024, 10.03, 4.398], [0.0, 6.018, 4.398], [-4.012, 6.018, 4.398], [-8.024, 14.041, 4.398], [0.0, 2.006, 4.398], [-4.012, 12.035, 5.692], [-8.024, 12.035, 5.692], [0.0, 8.024, 5.692], [-4.012, 8.024, 5.692], [0.0, 0.0, 5.692], [0.0, 4.012, 5.692], [-6.023, 12.021, 6.973], [-10.041, 12.016, 6.969], [-1.997, 8.04, 7.008], [-6.011, 7.982, 6.99], [2.005, 4.026, 6.986], [-1.998, 4.052, 7.008], [1.945, 1.991, 8.488], [-10.066, 10.011, 8.516], [-1.989, 2.033, 8.533], [-5.993, 10.0, 8.499], [-5.976, 6.009, 8.616], [-1.969, 6.062, 8.598], [-8.098, 13.979, 10.026], [0.005, 1.996, 10.124], [-8.029, 9.982, 10.017], [0.077, 6.037, 10.142], [-4.04, 10.048, 10.104], [-3.954, 6.068, 10.186], [-8.098, 15.97, 11.299], [0.123, 4.014, 11.432], [-8.068, 11.958, 11.277], [-4.138, 12.062, 11.377], [-4.122, 8.107, 11.485], [-3.878, 4.036, 11.456], [-10.122, 11.589, 12.547], [2.084, 3.946, 12.846], [-1.656, 4.187, 12.979], [-6.207, 12.079, 12.796], [-6.215, 8.205, 12.842], [-1.916, 8.202, 12.674], [0.136, 7.727, 13.956], [-4.057, 8.597, 13.961], [0.527, 5.106, 14.733], [-2.658, 6.278, 14.151], [0.213, 0.45, 14.386], [-5.532, 6.132, 13.825], [-6.743, 10.048, 14.224], [-6.267, 13.942, 14.346], [-8.442, 12.252, 14.354], [-4.156, 11.327, 14.321], [1.987, 2.423, 14.702], [-1.213, 2.642, 14.676], [-2.103, 9.013, 16.038], [-5.513, 9.068, 16.241], [-0.957, 6.43, 16.389], [-8.678, 9.701, 16.412], [-10.128, 12.191, 16.594], [-6.752, 11.836, 16.549], [-8.045, 14.265, 16.644], [-2.673, 4.126, 16.335], [-3.994, 6.784, 16.526], [0.447, 2.728, 16.938], [2.699, 4.522, 16.735], [-3.663, 11.159, 16.834], [-1.188, 4.134, 18.587], [2.415, 2.209, 18.889], [-0.392, 8.531, 18.589], [-7.16, 9.396, 18.806], [-3.782, 8.957, 18.777], [-6.398, 13.913, 18.816], [1.039, 5.819, 18.31], [0.12, 0.451, 19.13], [-2.389, 6.57, 18.575], [-5.223, 11.391, 18.786], [-5.745, 6.923, 18.624], [-8.444, 11.906, 18.797], [2.5, 5.841, 20.692], [-9.984, 11.967, 21.066], [-0.674, 6.21, 20.765], [-3.385, 11.141, 20.972], [-4.105, 6.676, 20.897], [-6.83, 11.608, 21.044], [0.758, 3.567, 20.518], [-8.264, 14.235, 21.326], [-2.718, 4.189, 20.742], [-5.423, 9.108, 20.959], [-2.036, 8.648, 20.884], [-8.785, 9.628, 21.042], [2.146, 3.521, 22.972], [-6.306, 13.664, 23.222], [-0.96, 3.928, 22.924], [-3.665, 8.842, 23.16], [-0.372, 8.392, 22.994], [-7.052, 9.338, 23.194], [0.379, 1.284, 22.744], [-8.641, 11.975, 23.478], [1.038, 5.932, 22.933], [-5.747, 6.809, 23.22], [-2.366, 6.308, 23.078], [-5.053, 11.304, 23.192]]}}, {"contact_face": "(111)", "contact_strains_percent": [4.6, 0.7], "area_angstrom2": 96.6, "formula": "Al30Hf31In24P60Rh34", "electron_barrier_eV": 0.64, "hole_barrier_eV": 1.59, "interface_energy_J_per_m2": 0.04, "rough_electron_barriers_at_the_semiconductors_upper_and_lower_faces_from_the_field_in_its_middle_eV": [0.74, 0.55], "depth_of_the_deepest_atom_whose_bonding_differs_from_the_bulks_angstrom": 4.1, "k_mesh": [4, 2, 1], "largest_force_eV_per_angstrom": 0.074, "relaxation_settled": true, "thickest_mixed_layer_angstrom": 2.6, "contact_atoms": 65, "contact_atoms_over_3.6_angstrom_from_the_semiconductors": 28, "structure_from_the_learned_potential": {"lattice_angstrom": [[-8.024, 0.0, 0.0], [-4.012, -12.035, 0.0], [-0.159, -1.43, 37.589]], "species": ["Hf", "Hf", "Hf", "Hf", "Hf", "Rh", "Rh", "Rh", "Rh", "Rh", "Hf", "Hf", "Hf", "Hf", "Hf", "P", "P", "P", "P", "P", "P", "Rh", "Rh", "Rh", "Al", "Al", "Al", "Al", "Al", "Al", "P", "P", "P", "P", "P", "P", "In", "In", "In", "In", "In", "In", "P", "P", "P", "P", "P", "P", "Al", "Al", "Al", "Al", "Al", "Al", "P", "P", "P", "P", "P", "P", "In", "In", "In", "In", "In", "In", "P", "P", "P", "P", "P", "P", "Al", "Al", "Al", "Al", "Al", "Al", "P", "P", "P", "P", "P", "P", "In", "In", "In", "In", "In", "In", "P", "P", "P", "P", "P", "P", "Al", "Al", "Al", "Al", "Al", "Al", "P", "P", "P", "P", "P", "P", "In", "In", "In", "In", "In", "In", "P", "P", "P", "P", "P", "P", "Al", "Al", "Al", "Rh", "Al", "Al", "Al", "Hf", "P", "P", "P", "P", "Rh", "P", "Rh", "Rh", "Rh", "Rh", "P", "Hf", "Hf", "Hf", "Hf", "Hf", "Rh", "Rh", "Rh", "Rh", "Rh", "Hf", "Hf", "Hf", "Hf", "Hf", "Rh", "Rh", "Rh", "Rh", "Rh", "Hf", "Hf", "Hf", "Hf", "Hf", "Rh", "Rh", "Rh", "Rh", "Rh", "Hf", "Hf", "Hf", "Hf", "Hf", "Rh", "Rh", "Rh", "Rh", "Rh"], "cartesian_positions_angstrom": [[-7.427, -10.067, -15.81], [-3.401, -7.552, -15.664], [-7.326, -0.397, -15.632], [-7.265, -5.332, -15.631], [-3.23, -2.649, -15.606], [-4.612, -10.06, -15.127], [-8.532, -2.9, -15.085], [-8.735, -7.69, -15.117], [-4.537, -4.973, -15.003], [-4.699, -0.333, -15.053], [-1.958, -5.092, -13.916], [-5.992, -2.899, -13.896], [-10.045, -9.736, -13.806], [-6.029, -8.143, -13.747], [-1.971, -0.065, -13.718], [-4.11, -6.543, -13.179], [-7.897, -6.426, -13.098], [-3.981, -1.632, -12.95], [-7.988, -1.566, -12.997], [-7.678, -10.198, -12.855], [-4.367, -10.15, -12.703], [-1.962, -2.911, -12.602], [-5.958, -5.085, -12.555], [-10.042, -7.44, -12.489], [-4.0, -3.917, -11.637], [-7.974, -3.956, -11.653], [-7.928, -8.284, -11.414], [-7.996, -11.966, -11.307], [-4.081, -8.252, -11.337], [-4.059, -11.975, -11.268], [-1.974, -3.982, -10.254], [-5.992, -4.031, -10.228], [-9.996, -8.075, -10.12], [-10.029, -11.996, -10.098], [-6.023, -7.981, -10.02], [-2.024, -0.044, -9.968], [-10.021, -6.013, -8.627], [-6.016, -2.012, -8.588], [-6.019, -5.929, -8.524], [-2.009, -2.115, -8.515], [-6.025, -10.014, -8.496], [-10.034, -10.047, -8.487], [-8.028, -10.026, -6.975], [-8.047, -6.004, -7.018], [-4.018, -10.027, -6.978], [-3.984, -6.007, -7.025], [-4.031, -2.022, -7.008], [-8.006, -2.019, -7.012], [-8.024, -8.024, -5.692], [-8.024, -4.012, -5.692], [-4.012, -8.024, -5.692], [-4.012, -4.012, -5.692], [-8.024, -12.035, -5.692], [0.0, 0.0, -5.692], [-10.03, -8.024, -4.398], [-2.006, -4.012, -4.398], [-6.018, -8.024, -4.398], [-6.018, -4.012, -4.398], [-10.03, -12.035, -4.398], [-6.018, -12.035, -4.398], [-10.03, -10.03, -2.846], [-2.006, -6.018, -2.846], [-6.018, -10.03, -2.846], [-6.018, -6.018, -2.846], [-6.018, -2.006, -2.846], [-2.006, -2.006, -2.846], [-8.024, -10.03, -1.294], [-8.024, -6.018, -1.294], [-4.012, -10.03, -1.294], [-4.012, -6.018, -1.294], [-4.012, -2.006, -1.294], [-8.024, -2.006, -1.294], [-8.024, -8.024, 0.0], [-8.024, -4.012, 0.0], [-4.012, -8.024, 0.0], [-4.012, -4.012, 0.0], [-8.024, -12.035, 0.0], [0.0, 0.0, 0.0], [-10.03, -8.024, 1.294], [-2.006, -4.012, 1.294], [-6.018, -8.024, 1.294], [-6.018, -4.012, 1.294], [-10.03, -12.035, 1.294], [-6.018, -12.035, 1.294], [-10.03, -10.03, 2.846], [-2.006, -6.018, 2.846], [-6.018, -10.03, 2.846], [-6.018, -6.018, 2.846], [-6.018, -2.006, 2.846], [-2.006, -2.006, 2.846], [-8.024, -10.03, 4.398], [-8.024, -6.018, 4.398], [-4.012, -10.03, 4.398], [-4.012, -6.018, 4.398], [-4.012, -2.006, 4.398], [-8.024, -2.006, 4.398], [-8.024, -8.024, 5.692], [-8.024, -4.012, 5.692], [-4.012, -8.024, 5.692], [-4.012, -4.012, 5.692], [-8.024, -12.035, 5.692], [0.0, 0.0, 5.692], [-10.026, -8.001, 7.037], [-2.005, -3.965, 6.953], [-6.032, -7.997, 7.017], [-6.015, -4.084, 6.982], [-10.006, -12.032, 7.008], [-6.032, -12.1, 6.988], [-6.085, -10.067, 8.444], [-5.914, -2.059, 8.468], [-2.022, -5.917, 8.508], [-10.002, -10.026, 8.558], [-1.991, -2.035, 8.6], [-6.072, -6.032, 8.642], [-7.899, -2.005, 9.962], [-3.989, -5.959, 10.09], [-8.129, -5.96, 10.149], [-4.086, -10.163, 10.081], [-4.02, -2.141, 10.131], [-7.984, -10.1, 10.325], [-3.481, -7.856, 11.396], [-8.039, -3.866, 11.386], [-8.601, -7.87, 11.551], [-10.104, -9.896, 11.557], [-8.068, -0.246, 11.531], [-3.883, -0.23, 11.532], [-4.089, -4.088, 11.606], [-5.874, -9.851, 11.85], [-5.877, -7.425, 12.472], [-1.698, -2.884, 12.833], [-9.973, -12.005, 12.937], [-6.139, -3.811, 12.92], [-1.994, -0.616, 13.064], [-10.208, -6.645, 13.234], [-3.78, -8.579, 13.738], [-7.462, -1.847, 13.788], [-7.837, -7.223, 13.851], [-3.054, -4.469, 13.891], [-6.92, -10.679, 13.953], [-9.223, -9.499, 14.18], [-4.45, -1.892, 14.108], [-8.362, -4.624, 14.414], [-5.052, -6.4, 14.673], [-4.234, -11.201, 14.409], [-5.752, -3.881, 15.332], [-1.888, -2.206, 15.508], [-5.956, -9.113, 15.52], [-9.896, -11.944, 15.491], [-10.347, -6.707, 15.615], [-7.214, -11.737, 16.21], [-7.346, -1.986, 16.407], [-7.688, -7.134, 16.494], [-3.272, -4.274, 16.486], [-3.306, -9.051, 16.517], [-4.932, -6.944, 17.32], [-8.58, -4.573, 17.068], [-4.563, -1.939, 17.142], [-4.577, -11.563, 17.052], [-8.654, -9.64, 17.01], [-10.056, -11.593, 18.144], [-6.108, -9.257, 18.166], [-10.203, -6.614, 18.323], [-6.056, -4.469, 18.019], [-2.023, -1.9, 18.198], [-3.532, -8.974, 19.3], [-7.487, -6.618, 19.234], [-3.446, -4.146, 19.283], [-7.533, -1.755, 19.304], [-7.48, -11.656, 19.088], [-4.864, -1.926, 19.94], [-4.775, -11.473, 19.912], [-8.859, -9.063, 19.838], [-4.823, -6.639, 20.018], [-8.722, -4.214, 19.936], [-10.216, -11.407, 20.988], [-6.227, -9.168, 20.985], [-10.113, -6.558, 20.992], [-6.118, -4.292, 20.948], [-2.125, -1.757, 21.054]]}, "structure_relaxed_in_r2scan": {"lattice_angstrom": [[-8.024, 0.0, 0.0], [-4.012, -12.035, 0.0], [-0.1, -1.407, 37.571]], "species": ["Hf", "Hf", "Hf", "Hf", "Hf", "Rh", "Rh", "Rh", "Rh", "Rh", "Hf", "Hf", "Hf", "Hf", "Hf", "P", "P", "P", "P", "P", "P", "Rh", "Rh", "Rh", "Al", "Al", "Al", "Al", "Al", "Al", "P", "P", "P", "P", "P", "P", "In", "In", "In", "In", "In", "In", "P", "P", "P", "P", "P", "P", "Al", "Al", "Al", "Al", "Al", "Al", "P", "P", "P", "P", "P", "P", "In", "In", "In", "In", "In", "In", "P", "P", "P", "P", "P", "P", "Al", "Al", "Al", "Al", "Al", "Al", "P", "P", "P", "P", "P", "P", "In", "In", "In", "In", "In", "In", "P", "P", "P", "P", "P", "P", "Al", "Al", "Al", "Al", "Al", "Al", "P", "P", "P", "P", "P", "P", "In", "In", "In", "In", "In", "In", "P", "P", "P", "P", "P", "P", "Al", "Al", "Al", "Rh", "Al", "Al", "Al", "Hf", "P", "P", "P", "P", "Rh", "P", "Rh", "Rh", "Rh", "Rh", "P", "Hf", "Hf", "Hf", "Hf", "Hf", "Rh", "Rh", "Rh", "Rh", "Rh", "Hf", "Hf", "Hf", "Hf", "Hf", "Rh", "Rh", "Rh", "Rh", "Rh", "Hf", "Hf", "Hf", "Hf", "Hf", "Rh", "Rh", "Rh", "Rh", "Rh", "Hf", "Hf", "Hf", "Hf", "Hf", "Rh", "Rh", "Rh", "Rh", "Rh"], "cartesian_positions_angstrom": [[-7.403, -10.063, -15.87], [-3.342, -7.534, -15.613], [-7.327, -0.369, -15.618], [-7.271, -5.301, -15.592], [-3.216, -2.647, -15.65], [-4.608, -10.008, -15.107], [-8.578, -2.915, -15.036], [-8.677, -7.728, -15.084], [-4.513, -4.954, -14.944], [-4.693, -0.338, -15.063], [-1.957, -5.027, -13.878], [-5.971, -2.863, -13.873], [-9.969, -9.798, -13.804], [-6.042, -8.102, -13.766], [-1.972, -0.036, -13.777], [-4.083, -6.557, -13.163], [-7.925, -6.39, -13.064], [-3.936, -1.604, -12.956], [-7.992, -1.5, -13.108], [-7.63, -10.17, -12.792], [-4.341, -10.136, -12.733], [-1.892, -2.878, -12.505], [-5.909, -5.072, -12.526], [-10.021, -7.466, -12.48], [-3.994, -3.875, -11.656], [-7.987, -4.1, -11.666], [-7.954, -8.281, -11.375], [-7.986, -11.958, -11.297], [-4.084, -8.248, -11.352], [-4.087, -11.985, -11.3], [-2.002, -3.955, -10.257], [-6.011, -4.101, -10.236], [-10.026, -8.054, -10.124], [-10.048, -12.025, -10.119], [-6.027, -8.017, -10.009], [-2.021, -0.027, -9.947], [-10.03, -6.001, -8.648], [-6.018, -2.056, -8.641], [-6.017, -5.978, -8.511], [-2.008, -2.093, -8.504], [-6.023, -10.021, -8.463], [-10.036, -10.052, -8.533], [-8.048, -10.028, -6.964], [-8.057, -6.004, -7.012], [-3.998, -10.026, -6.966], [-3.979, -6.005, -7.011], [-4.048, -2.023, -7.01], [-7.99, -2.023, -7.011], [-8.024, -8.024, -5.692], [-8.024, -4.012, -5.692], [-4.012, -8.024, -5.692], [-4.012, -4.012, -5.692], [-8.024, -12.035, -5.692], [0.0, 0.0, -5.692], [-10.03, -8.024, -4.398], [-2.006, -4.012, -4.398], [-6.018, -8.024, -4.398], [-6.018, -4.012, -4.398], [-10.03, -12.035, -4.398], [-6.018, -12.035, -4.398], [-10.03, -10.03, -2.846], [-2.006, -6.018, -2.846], [-6.018, -10.03, -2.846], [-6.018, -6.018, -2.846], [-6.018, -2.006, -2.846], [-2.006, -2.006, -2.846], [-8.024, -10.03, -1.294], [-8.024, -6.018, -1.294], [-4.012, -10.03, -1.294], [-4.012, -6.018, -1.294], [-4.012, -2.006, -1.294], [-8.024, -2.006, -1.294], [-8.024, -8.024, 0.0], [-8.024, -4.012, 0.0], [-4.012, -8.024, 0.0], [-4.012, -4.012, 0.0], [-8.024, -12.035, 0.0], [0.0, 0.0, 0.0], [-10.03, -8.024, 1.294], [-2.006, -4.012, 1.294], [-6.018, -8.024, 1.294], [-6.018, -4.012, 1.294], [-10.03, -12.035, 1.294], [-6.018, -12.035, 1.294], [-10.03, -10.03, 2.846], [-2.006, -6.018, 2.846], [-6.018, -10.03, 2.846], [-6.018, -6.018, 2.846], [-6.018, -2.006, 2.846], [-2.006, -2.006, 2.846], [-8.024, -10.03, 4.398], [-8.024, -6.018, 4.398], [-4.012, -10.03, 4.398], [-4.012, -6.018, 4.398], [-4.012, -2.006, 4.398], [-8.024, -2.006, 4.398], [-8.024, -8.024, 5.692], [-8.024, -4.012, 5.692], [-4.012, -8.024, 5.692], [-4.012, -4.012, 5.692], [-8.024, -12.035, 5.692], [0.0, 0.0, 5.692], [-10.028, -8.02, 7.036], [-2.006, -3.96, 6.948], [-6.039, -7.981, 6.995], [-6.017, -4.064, 6.984], [-10.012, -12.005, 7.016], [-6.034, -12.101, 6.97], [-6.159, -10.055, 8.416], [-5.92, -2.036, 8.487], [-2.021, -5.927, 8.501], [-10.053, -10.02, 8.623], [-2.007, -2.028, 8.601], [-6.089, -6.027, 8.642], [-7.922, -1.979, 9.98], [-4.0, -5.951, 10.07], [-8.14, -5.976, 10.161], [-4.208, -10.1, 10.079], [-4.017, -2.114, 10.151], [-7.94, -10.08, 10.362], [-3.516, -7.876, 11.351], [-8.038, -3.877, 11.378], [-8.632, -7.905, 11.559], [-10.17, -9.957, 11.42], [-8.097, -0.17, 11.506], [-3.84, -0.181, 11.544], [-4.097, -4.094, 11.598], [-5.875, -9.765, 11.989], [-5.841, -7.295, 12.472], [-1.627, -2.868, 12.92], [-9.98, -11.998, 12.948], [-6.146, -3.717, 12.886], [-1.957, -0.61, 13.064], [-10.207, -6.664, 13.211], [-3.813, -8.597, 13.7], [-7.445, -1.81, 13.783], [-7.822, -7.24, 13.83], [-3.011, -4.492, 13.817], [-6.973, -10.735, 13.983], [-9.234, -9.472, 14.175], [-4.399, -1.886, 14.036], [-8.311, -4.672, 14.482], [-5.069, -6.408, 14.743], [-4.213, -11.198, 14.441], [-5.733, -3.844, 15.234], [-1.837, -2.226, 15.48], [-6.0, -9.123, 15.485], [-9.88, -12.014, 15.469], [-10.361, -6.72, 15.566], [-7.208, -11.836, 16.215], [-7.328, -2.018, 16.433], [-7.705, -7.212, 16.492], [-3.279, -4.269, 16.429], [-3.254, -9.09, 16.546], [-4.962, -7.008, 17.352], [-8.667, -4.656, 17.154], [-4.588, -2.001, 17.158], [-4.622, -11.614, 17.08], [-8.621, -9.73, 17.005], [-10.055, -11.598, 18.13], [-6.081, -9.303, 18.13], [-10.201, -6.615, 18.306], [-6.042, -4.563, 17.907], [-1.971, -1.938, 18.22], [-3.491, -8.897, 19.335], [-7.466, -6.63, 19.24], [-3.323, -4.115, 19.206], [-7.496, -1.643, 19.3], [-7.402, -11.723, 19.024], [-4.845, -1.95, 19.899], [-4.711, -11.39, 19.89], [-8.809, -9.046, 19.793], [-4.774, -6.6, 20.028], [-8.595, -4.19, 19.928], [-10.124, -11.389, 20.958], [-6.161, -9.021, 20.984], [-10.054, -6.51, 20.985], [-6.035, -4.302, 20.928], [-2.062, -1.745, 21.016]]}}, {"contact_face": "(110)", "contact_strains_percent": [6.8, 0.7], "area_angstrom2": 96.6, "formula": "Al30Hf36In24P62Rh35", "electron_barrier_eV": 1.0, "hole_barrier_eV": 1.23, "interface_energy_J_per_m2": -0.01, "k_mesh": [4, 2, 1], "largest_force_eV_per_angstrom": 0.094, "relaxation_settled": true, "thickest_mixed_layer_angstrom": 1.1, "contact_atoms": 71, "contact_atoms_over_3.6_angstrom_from_the_semiconductors": 44, "structure_from_the_learned_potential": {"lattice_angstrom": [[8.024, 0.0, 0.0], [0.0, 12.035, 0.0], [-3.951, -5.782, 40.034]], "species": ["Rh", "Hf", "Rh", "Hf", "Hf", "Rh", "Hf", "Rh", "Rh", "Hf", "Rh", "Hf", "P", "Rh", "Rh", "Rh", "Rh", "Rh", "Hf", "Hf", "Hf", "Hf", "Hf", "Hf", "P", "P", "P", "P", "P", "P", "Al", "Al", "Al", "Al", "Al", "Al", "P", "P", "P", "P", "P", "P", "In", "In", "In", "In", "In", "In", "P", "P", "P", "P", "P", "P", "Al", "Al", "Al", "Al", "Al", "Al", "P", "P", "P", "P", "P", "P", "In", "In", "In", "In", "In", "In", "P", "P", "P", "P", "P", "P", "Al", "Al", "Al", "Al", "Al", "Al", "P", "P", "P", "P", "P", "P", "In", "In", "In", "In", "In", "In", "P", "P", "P", "P", "P", "P", "Al", "Al", "Al", "Al", "Al", "Al", "P", "P", "P", "P", "P", "P", "In", "In", "In", "In", "In", "In", "P", "P", "P", "P", "P", "P", "Al", "Al", "Al", "Al", "Al", "Al", "P", "P", "P", "P", "P", "P", "P", "Hf", "Hf", "Hf", "Hf", "Rh", "Hf", "Rh", "Hf", "Rh", "Rh", "Rh", "Rh", "Rh", "Rh", "Hf", "Rh", "Hf", "Rh", "Rh", "Hf", "Hf", "Hf", "Rh", "Hf", "Rh", "Rh", "Rh", "Rh", "Rh", "Rh", "Hf", "Hf", "Hf", "Hf", "Hf", "Hf", "Rh", "Rh", "Rh", "Rh", "Rh", "Rh", "Hf", "Hf", "Hf", "Hf", "Hf", "Hf"], "cartesian_positions_angstrom": [[7.287, 5.446, -16.8], [4.541, 4.119, -16.947], [2.026, 9.148, -16.608], [1.94, 0.013, -16.541], [7.373, 8.172, -16.634], [1.99, 2.787, -16.589], [4.668, 10.111, -16.636], [4.672, 7.206, -16.685], [4.67, 0.92, -16.595], [2.001, 6.169, -16.625], [7.293, 11.147, -16.582], [7.241, 2.019, -16.49], [6.302, 3.943, -15.095], [5.96, 9.015, -14.623], [3.226, 4.807, -14.748], [3.526, 11.199, -14.565], [0.835, 7.374, -14.6], [0.456, 0.783, -14.424], [3.388, 8.049, -14.344], [3.199, 2.055, -14.308], [6.039, 6.328, -14.314], [0.714, 4.2, -14.398], [0.792, 10.09, -14.164], [5.969, 0.031, -14.165], [4.026, 6.005, -12.747], [1.035, 2.265, -12.7], [0.008, 6.083, -12.698], [2.98, 9.97, -12.601], [6.847, 9.976, -12.591], [4.921, 1.893, -12.527], [0.045, 0.097, -11.699], [4.279, 3.978, -11.443], [3.957, 11.988, -11.454], [7.757, 8.07, -11.4], [3.743, 8.007, -11.336], [0.278, 4.085, -11.332], [6.065, 11.992, -10.183], [1.943, 0.049, -10.158], [6.247, 4.028, -10.101], [2.274, 4.047, -10.072], [5.785, 7.974, -10.064], [1.752, 8.044, -10.057], [6.045, 1.952, -8.59], [2.021, 2.017, -8.548], [6.017, 10.038, -8.559], [1.964, 10.091, -8.559], [2.006, 6.04, -8.511], [6.012, 5.995, -8.508], [-0.018, 10.029, -6.984], [0.007, 2.007, -7.002], [-0.002, 6.015, -6.976], [3.993, 10.039, -7.018], [4.041, 2.001, -7.011], [4.01, 6.018, -6.97], [0.0, 0.0, -5.692], [0.0, 4.012, -5.692], [0.0, 8.024, -5.692], [4.012, 12.035, -5.692], [4.012, 4.012, -5.692], [4.012, 8.024, -5.692], [6.018, 0.0, -4.398], [6.018, 4.012, -4.398], [6.018, 8.024, -4.398], [2.006, 0.0, -4.398], [2.006, 4.012, -4.398], [2.006, 8.024, -4.398], [6.018, 10.03, -2.846], [6.018, 2.006, -2.846], [6.018, 6.018, -2.846], [2.006, 10.03, -2.846], [2.006, 2.006, -2.846], [2.006, 6.018, -2.846], [0.0, 10.03, -1.294], [0.0, 2.006, -1.294], [0.0, 6.018, -1.294], [4.012, 10.03, -1.294], [4.012, 2.006, -1.294], [4.012, 6.018, -1.294], [0.0, 0.0, 0.0], [0.0, 4.012, 0.0], [0.0, 8.024, 0.0], [4.012, 12.035, 0.0], [4.012, 4.012, 0.0], [4.012, 8.024, 0.0], [6.018, 0.0, 1.294], [6.018, 4.012, 1.294], [6.018, 8.024, 1.294], [2.006, 0.0, 1.294], [2.006, 4.012, 1.294], [2.006, 8.024, 1.294], [6.018, 10.03, 2.846], [6.018, 2.006, 2.846], [6.018, 6.018, 2.846], [2.006, 10.03, 2.846], [2.006, 2.006, 2.846], [2.006, 6.018, 2.846], [0.0, 10.03, 4.398], [0.0, 2.006, 4.398], [0.0, 6.018, 4.398], [4.012, 10.03, 4.398], [4.012, 2.006, 4.398], [4.012, 6.018, 4.398], [0.0, 0.0, 5.692], [0.0, 4.012, 5.692], [0.0, 8.024, 5.692], [4.012, 12.035, 5.692], [4.012, 4.012, 5.692], [4.012, 8.024, 5.692], [6.014, 0.014, 6.993], [6.018, 3.995, 7.014], [6.009, 8.039, 6.986], [2.011, 0.042, 6.988], [2.013, 3.958, 7.027], [2.008, 7.986, 6.946], [1.924, 10.015, 8.425], [1.968, 6.002, 8.512], [5.992, 6.031, 8.524], [5.909, 10.051, 8.54], [6.119, 1.991, 8.587], [2.132, 1.977, 8.654], [7.98, 9.994, 9.974], [3.967, 6.034, 10.074], [3.845, 10.05, 10.05], [7.999, 6.003, 10.084], [0.096, 1.949, 10.198], [4.185, 1.936, 10.246], [3.671, 8.055, 11.312], [0.113, 11.896, 11.421], [7.711, 8.039, 11.315], [4.261, 4.05, 11.394], [0.191, 3.996, 11.428], [4.103, 11.896, 11.572], [6.195, 11.241, 12.639], [6.238, 4.57, 12.666], [5.616, 8.145, 12.67], [1.564, 8.252, 12.729], [2.348, 4.104, 12.747], [2.062, 0.059, 12.903], [7.428, 2.214, 13.822], [0.703, 10.244, 14.353], [3.066, 2.207, 14.451], [3.439, 8.369, 14.443], [0.518, 4.414, 14.426], [5.965, 9.616, 14.505], [5.995, 6.374, 14.437], [5.493, 3.286, 14.501], [5.893, 0.358, 14.818], [3.346, 5.492, 14.664], [0.67, 7.09, 14.703], [3.283, 11.338, 14.968], [0.803, 0.786, 14.97], [1.995, 9.25, 16.743], [1.915, 3.395, 16.703], [7.376, 8.316, 16.652], [7.42, 11.004, 16.801], [7.377, 2.414, 16.67], [4.663, 7.478, 16.627], [4.53, 1.643, 16.757], [2.039, 6.333, 16.758], [4.627, 4.384, 16.673], [4.689, 10.252, 16.858], [7.399, 5.325, 16.803], [2.025, 0.178, 17.151], [5.998, 3.39, 18.937], [6.01, 9.105, 19.014], [3.362, 5.152, 19.057], [0.577, 1.681, 18.958], [3.376, 10.87, 19.167], [0.61, 7.376, 18.95], [3.357, 2.411, 18.962], [3.33, 8.242, 19.014], [0.657, 4.396, 18.989], [5.978, 0.354, 18.811], [0.546, 10.229, 19.171], [5.964, 6.318, 18.896], [4.708, 1.39, 21.101], [4.683, 7.306, 21.251], [2.087, 3.302, 21.21], [7.346, 11.807, 21.069], [2.045, 8.99, 21.244], [7.25, 5.394, 21.142], [2.058, 0.369, 21.006], [2.034, 6.278, 21.207], [7.348, 2.413, 21.176], [4.8, 10.314, 21.327], [7.335, 8.173, 21.227], [4.704, 4.346, 21.229]]}, "structure_relaxed_in_r2scan": {"lattice_angstrom": [[8.024, 0.0, 0.0], [0.0, 12.035, 0.0], [-3.954, -5.715, 40.04]], "species": ["Rh", "Hf", "Rh", "Hf", "Hf", "Rh", "Hf", "Rh", "Rh", "Hf", "Rh", "Hf", "P", "Rh", "Rh", "Rh", "Rh", "Rh", "Hf", "Hf", "Hf", "Hf", "Hf", "Hf", "P", "P", "P", "P", "P", "P", "Al", "Al", "Al", "Al", "Al", "Al", "P", "P", "P", "P", "P", "P", "In", "In", "In", "In", "In", "In", "P", "P", "P", "P", "P", "P", "Al", "Al", "Al", "Al", "Al", "Al", "P", "P", "P", "P", "P", "P", "In", "In", "In", "In", "In", "In", "P", "P", "P", "P", "P", "P", "Al", "Al", "Al", "Al", "Al", "Al", "P", "P", "P", "P", "P", "P", "In", "In", "In", "In", "In", "In", "P", "P", "P", "P", "P", "P", "Al", "Al", "Al", "Al", "Al", "Al", "P", "P", "P", "P", "P", "P", "In", "In", "In", "In", "In", "In", "P", "P", "P", "P", "P", "P", "Al", "Al", "Al", "Al", "Al", "Al", "P", "P", "P", "P", "P", "P", "P", "Hf", "Hf", "Hf", "Hf", "Rh", "Hf", "Rh", "Hf", "Rh", "Rh", "Rh", "Rh", "Rh", "Rh", "Hf", "Rh", "Hf", "Rh", "Rh", "Hf", "Hf", "Hf", "Rh", "Hf", "Rh", "Rh", "Rh", "Rh", "Rh", "Rh", "Hf", "Hf", "Hf", "Hf", "Hf", "Hf", "Rh", "Rh", "Rh", "Rh", "Rh", "Rh", "Hf", "Hf", "Hf", "Hf", "Hf", "Hf"], "cartesian_positions_angstrom": [[7.402, 5.448, -16.889], [4.493, 4.127, -16.995], [2.003, 9.156, -16.637], [1.954, -0.012, -16.489], [7.352, 8.159, -16.626], [1.966, 2.73, -16.613], [4.647, 10.094, -16.539], [4.678, 7.245, -16.688], [4.672, 0.901, -16.564], [2.014, 6.194, -16.64], [7.345, 11.101, -16.546], [7.269, 1.99, -16.501], [6.337, 3.98, -15.219], [5.929, 8.926, -14.577], [3.197, 4.775, -14.746], [3.54, 11.239, -14.48], [0.849, 7.395, -14.606], [0.477, 0.801, -14.401], [3.372, 8.024, -14.299], [3.203, 2.061, -14.302], [5.988, 6.297, -14.344], [0.708, 4.187, -14.407], [0.798, 10.078, -14.122], [6.01, 0.01, -14.145], [3.98, 5.96, -12.76], [1.039, 2.284, -12.681], [-0.008, 6.111, -12.738], [2.967, 9.959, -12.578], [6.815, 9.931, -12.606], [4.944, 1.897, -12.524], [0.045, 0.162, -11.713], [4.253, 3.96, -11.438], [3.959, 11.982, -11.457], [7.76, 8.053, -11.396], [3.771, 7.982, -11.315], [0.253, 4.112, -11.335], [6.066, 11.988, -10.189], [1.939, 0.047, -10.175], [6.223, 4.034, -10.096], [2.248, 4.052, -10.07], [5.803, 7.978, -10.044], [1.765, 8.031, -10.059], [6.044, 1.95, -8.596], [2.018, 2.01, -8.558], [6.02, 10.046, -8.552], [1.971, 10.088, -8.574], [2.011, 6.039, -8.506], [6.015, 5.993, -8.498], [-0.008, 10.03, -6.986], [0.008, 2.007, -7.004], [0.003, 6.014, -6.97], [3.991, 10.04, -7.015], [4.037, 2.004, -7.013], [4.011, 6.017, -6.963], [0.0, 0.0, -5.692], [0.0, 4.012, -5.692], [0.0, 8.024, -5.692], [4.012, 12.035, -5.692], [4.012, 4.012, -5.692], [4.012, 8.024, -5.692], [6.018, 0.0, -4.398], [6.018, 4.012, -4.398], [6.018, 8.024, -4.398], [2.006, 0.0, -4.398], [2.006, 4.012, -4.398], [2.006, 8.024, -4.398], [6.018, 10.03, -2.846], [6.018, 2.006, -2.846], [6.018, 6.018, -2.846], [2.006, 10.03, -2.846], [2.006, 2.006, -2.846], [2.006, 6.018, -2.846], [0.0, 10.03, -1.294], [0.0, 2.006, -1.294], [0.0, 6.018, -1.294], [4.012, 10.03, -1.294], [4.012, 2.006, -1.294], [4.012, 6.018, -1.294], [0.0, 0.0, 0.0], [0.0, 4.012, 0.0], [0.0, 8.024, 0.0], [4.012, 12.035, 0.0], [4.012, 4.012, 0.0], [4.012, 8.024, 0.0], [6.018, 0.0, 1.294], [6.018, 4.012, 1.294], [6.018, 8.024, 1.294], [2.006, 0.0, 1.294], [2.006, 4.012, 1.294], [2.006, 8.024, 1.294], [6.018, 10.03, 2.846], [6.018, 2.006, 2.846], [6.018, 6.018, 2.846], [2.006, 10.03, 2.846], [2.006, 2.006, 2.846], [2.006, 6.018, 2.846], [0.0, 10.03, 4.398], [0.0, 2.006, 4.398], [0.0, 6.018, 4.398], [4.012, 10.03, 4.398], [4.012, 2.006, 4.398], [4.012, 6.018, 4.398], [0.0, 0.0, 5.692], [0.0, 4.012, 5.692], [0.0, 8.024, 5.692], [4.012, 12.035, 5.692], [4.012, 4.012, 5.692], [4.012, 8.024, 5.692], [6.014, 0.01, 6.998], [6.022, 3.985, 7.015], [6.01, 8.028, 6.992], [2.009, 0.04, 6.988], [2.011, 3.945, 7.022], [2.006, 7.992, 6.948], [1.916, 10.018, 8.432], [1.962, 5.994, 8.495], [5.994, 6.016, 8.529], [5.912, 10.04, 8.544], [6.123, 1.982, 8.602], [2.141, 1.966, 8.666], [7.975, 10.01, 9.993], [3.954, 5.989, 10.055], [3.845, 10.02, 10.046], [8.007, 5.984, 10.081], [0.105, 1.924, 10.22], [4.188, 1.912, 10.256], [3.654, 8.005, 11.283], [0.143, 11.888, 11.476], [7.701, 8.027, 11.292], [4.235, 4.022, 11.408], [0.188, 3.98, 11.43], [4.133, 11.852, 11.563], [6.213, 11.226, 12.682], [6.219, 4.577, 12.631], [5.607, 8.137, 12.616], [1.555, 8.25, 12.719], [2.338, 4.145, 12.766], [2.143, 0.051, 12.923], [7.418, 2.191, 13.895], [0.71, 10.226, 14.339], [3.01, 2.229, 14.533], [3.426, 8.36, 14.442], [0.486, 4.416, 14.404], [5.963, 9.534, 14.497], [5.97, 6.368, 14.374], [5.459, 3.28, 14.465], [5.86, 0.329, 14.884], [3.366, 5.549, 14.636], [0.594, 7.099, 14.674], [3.272, 11.357, 15.0], [0.802, 0.716, 14.984], [2.009, 9.21, 16.73], [1.896, 3.538, 16.721], [7.368, 8.311, 16.646], [7.402, 10.935, 16.84], [7.41, 2.441, 16.67], [4.646, 7.373, 16.716], [4.563, 1.729, 16.814], [2.005, 6.365, 16.684], [4.65, 4.423, 16.627], [4.697, 10.207, 16.885], [7.328, 5.388, 16.794], [2.017, 0.176, 17.215], [5.994, 3.494, 18.952], [6.044, 8.998, 19.021], [3.358, 5.382, 19.019], [0.629, 1.795, 18.973], [3.348, 10.83, 19.171], [0.688, 7.278, 18.994], [3.329, 2.518, 18.956], [3.307, 8.251, 19.034], [0.655, 4.46, 18.959], [5.94, 0.418, 18.786], [0.472, 10.289, 19.217], [5.994, 6.324, 18.931], [4.708, 1.587, 21.088], [4.701, 7.267, 21.24], [2.06, 3.482, 21.239], [7.376, 11.978, 21.071], [1.994, 9.013, 21.258], [7.322, 5.367, 21.188], [2.094, 0.426, 20.991], [2.032, 6.313, 21.296], [7.366, 2.511, 21.192], [4.926, 10.383, 21.288], [7.36, 8.181, 21.249], [4.697, 4.409, 21.238]]}}, {"contact_face": "(100)", "contact_strains_percent": [-2.5, -2.5], "area_angstrom2": 80.5, "formula": "Al25Hf33In20P52Rh32", "electron_barrier_eV": 0.77, "hole_barrier_eV": 1.46, "interface_energy_J_per_m2": 0.28, "k_mesh": [4, 4, 1], "largest_force_eV_per_angstrom": 0.196, "relaxation_settled": true, "thickest_mixed_layer_angstrom": 1.1, "contact_atoms": 65, "contact_atoms_over_3.6_angstrom_from_the_semiconductors": 37, "structure_from_the_learned_potential": {"lattice_angstrom": [[4.012, 8.024, 0.0], [-8.024, 4.012, 0.0], [-2.057, -3.384, 40.586]], "species": ["Rh", "Rh", "Rh", "Rh", "Rh", "Rh", "Rh", "Rh", "Hf", "Hf", "Hf", "Hf", "Hf", "Hf", "Hf", "Hf", "P", "P", "P", "P", "P", "P", "P", "Al", "Al", "Al", "Al", "Al", "P", "P", "P", "P", "P", "In", "In", "In", "In", "In", "P", "P", "P", "P", "P", "Al", "Al", "Al", "Al", "Al", "P", "P", "P", "P", "P", "In", "In", "In", "In", "In", "P", "P", "P", "P", "P", "Al", "Al", "Al", "Al", "Al", "P", "P", "P", "P", "P", "In", "In", "In", "In", "In", "P", "P", "P", "P", "P", "Al", "Al", "Al", "Al", "Al", "P", "P", "P", "P", "P", "In", "In", "In", "In", "In", "P", "P", "P", "P", "P", "Al", "Al", "Al", "Al", "Hf", "Al", "P", "P", "P", "P", "P", "Rh", "Rh", "Rh", "Rh", "Rh", "Rh", "Rh", "Rh", "Hf", "Hf", "Hf", "Hf", "Hf", "Hf", "Hf", "Hf", "Rh", "Rh", "Rh", "Rh", "Rh", "Rh", "Rh", "Rh", "Hf", "Hf", "Hf", "Hf", "Hf", "Hf", "Hf", "Hf", "Rh", "Rh", "Rh", "Rh", "Rh", "Rh", "Rh", "Rh", "Hf", "Hf", "Hf", "Hf", "Hf", "Hf", "Hf", "Hf"], "cartesian_positions_angstrom": [[3.746, 6.849, -16.803], [-0.786, 8.903, -16.633], [-5.656, 4.018, -16.783], [1.332, 3.237, -16.682], [-2.766, 5.052, -16.616], [-3.67, 7.995, -16.65], [0.085, 6.048, -16.525], [-2.176, 2.222, -16.109], [2.312, 5.658, -15.005], [-0.283, 0.837, -15.044], [-0.38, 4.019, -14.729], [-2.372, 9.811, -14.81], [-2.142, 6.661, -14.629], [0.632, 8.331, -14.436], [-3.562, 3.691, -14.394], [-5.387, 6.544, -14.497], [-5.977, 4.164, -14.444], [-3.958, 8.45, -13.478], [2.749, 7.415, -13.22], [-0.113, 6.08, -13.005], [0.487, 2.4, -12.859], [-0.426, 9.882, -12.698], [-3.639, 5.658, -12.658], [-0.066, 0.444, -11.509], [0.036, 7.927, -11.392], [0.028, 4.23, -11.446], [-3.998, 3.779, -11.303], [-3.963, 7.632, -11.317], [-6.094, 4.012, -10.196], [-1.97, 7.957, -10.074], [-5.993, 8.067, -10.122], [-1.952, 3.963, -10.077], [2.026, 8.127, -10.068], [-2.045, 10.029, -8.596], [-6.05, 6.021, -8.585], [2.063, 6.062, -8.56], [-2.002, 5.975, -8.507], [-2.01, 2.025, -8.446], [-0.053, 10.043, -6.999], [-4.038, 6.011, -7.013], [-3.996, 10.031, -6.988], [0.022, 2.002, -6.973], [0.034, 6.014, -7.009], [-4.012, 4.012, -5.692], [-4.012, 8.024, -5.692], [0.0, 0.0, -5.692], [0.0, 4.012, -5.692], [0.0, 8.024, -5.692], [-6.018, 4.012, -4.398], [2.006, 4.012, -4.398], [2.006, 8.024, -4.398], [-2.006, 4.012, -4.398], [-2.006, 8.024, -4.398], [-2.006, 10.03, -2.846], [-6.018, 6.018, -2.846], [2.006, 6.018, -2.846], [-2.006, 2.006, -2.846], [-2.006, 6.018, -2.846], [0.0, 10.03, -1.294], [-4.012, 6.018, -1.294], [-4.012, 10.03, -1.294], [0.0, 2.006, -1.294], [0.0, 6.018, -1.294], [-4.012, 4.012, 0.0], [-4.012, 8.024, 0.0], [0.0, 0.0, 0.0], [0.0, 4.012, 0.0], [0.0, 8.024, 0.0], [-6.018, 4.012, 1.294], [2.006, 4.012, 1.294], [2.006, 8.024, 1.294], [-2.006, 4.012, 1.294], [-2.006, 8.024, 1.294], [-2.006, 10.03, 2.846], [-6.018, 6.018, 2.846], [2.006, 6.018, 2.846], [-2.006, 2.006, 2.846], [-2.006, 6.018, 2.846], [0.0, 10.03, 4.398], [-4.012, 6.018, 4.398], [-4.012, 10.03, 4.398], [0.0, 2.006, 4.398], [0.0, 6.018, 4.398], [-4.012, 4.012, 5.692], [-4.012, 8.024, 5.692], [0.0, 0.0, 5.692], [0.0, 4.012, 5.692], [0.0, 8.024, 5.692], [-6.048, 4.042, 7.016], [2.005, 3.968, 6.954], [2.017, 8.035, 7.021], [-1.985, 3.978, 6.976], [-2.004, 7.998, 7.021], [2.095, 5.958, 8.454], [-2.035, 10.04, 8.521], [-1.98, 5.952, 8.539], [-2.0, 2.017, 8.586], [-6.065, 6.058, 8.595], [-4.014, 5.851, 10.051], [-4.055, 2.117, 10.049], [-0.039, 2.369, 10.154], [0.164, 6.104, 10.131], [-4.039, 9.969, 10.15], [-3.667, 7.866, 11.176], [0.071, 8.178, 11.282], [-4.304, 3.975, 11.544], [-0.333, 4.316, 11.652], [2.258, 5.9, 12.102], [0.233, 1.711, 12.37], [-1.76, 7.614, 12.595], [-2.372, 4.164, 12.835], [1.709, 8.219, 12.996], [-5.022, 7.565, 13.129], [-5.882, 3.07, 13.176], [3.887, 7.726, 13.732], [-5.717, 5.342, 13.737], [0.85, 3.785, 13.779], [-0.439, 9.311, 13.786], [-3.296, 9.042, 13.753], [-1.672, 2.252, 13.983], [-2.878, 6.128, 14.014], [0.17, 6.597, 14.049], [-3.863, 3.659, 15.265], [2.326, 5.694, 15.412], [-0.909, 4.667, 15.495], [0.337, 1.64, 15.613], [-1.729, 7.8, 15.719], [-2.67, 10.718, 15.791], [1.292, 8.589, 15.762], [-4.778, 6.805, 15.78], [-1.84, 2.704, 17.145], [3.271, 7.638, 17.429], [-5.681, 4.614, 17.42], [-0.704, 9.683, 17.481], [0.193, 6.632, 17.293], [1.139, 3.768, 17.122], [-3.688, 8.663, 17.516], [-2.813, 5.625, 17.189], [1.277, 8.684, 19.062], [2.229, 5.622, 18.941], [-2.732, 10.682, 19.082], [-1.749, 7.573, 19.108], [-0.756, 4.622, 18.971], [0.24, 1.715, 18.968], [-4.746, 6.638, 19.0], [-3.668, 3.687, 19.018], [-1.696, 2.621, 20.805], [3.248, 7.699, 20.667], [-5.836, 4.661, 20.621], [-0.734, 9.622, 20.705], [0.334, 6.609, 20.679], [1.282, 3.681, 20.688], [-3.767, 8.739, 20.704], [-2.44, 5.5, 20.876], [1.236, 8.591, 22.466], [2.3, 5.683, 22.345], [-2.763, 10.714, 22.425], [-1.703, 7.626, 22.432], [-0.58, 4.649, 22.826], [0.284, 1.706, 22.338], [-4.595, 6.568, 22.178], [-3.749, 3.584, 22.356]]}, "structure_relaxed_in_r2scan": {"lattice_angstrom": [[4.012, 8.024, 0.0], [-8.024, 4.012, 0.0], [-1.906, -3.485, 40.605]], "species": ["Rh", "Rh", "Rh", "Rh", "Rh", "Rh", "Rh", "Rh", "Hf", "Hf", "Hf", "Hf", "Hf", "Hf", "Hf", "Hf", "P", "P", "P", "P", "P", "P", "P", "Al", "Al", "Al", "Al", "Al", "P", "P", "P", "P", "P", "In", "In", "In", "In", "In", "P", "P", "P", "P", "P", "Al", "Al", "Al", "Al", "Al", "P", "P", "P", "P", "P", "In", "In", "In", "In", "In", "P", "P", "P", "P", "P", "Al", "Al", "Al", "Al", "Al", "P", "P", "P", "P", "P", "In", "In", "In", "In", "In", "P", "P", "P", "P", "P", "Al", "Al", "Al", "Al", "Al", "P", "P", "P", "P", "P", "In", "In", "In", "In", "In", "P", "P", "P", "P", "P", "Al", "Al", "Al", "Al", "Hf", "Al", "P", "P", "P", "P", "P", "Rh", "Rh", "Rh", "Rh", "Rh", "Rh", "Rh", "Rh", "Hf", "Hf", "Hf", "Hf", "Hf", "Hf", "Hf", "Hf", "Rh", "Rh", "Rh", "Rh", "Rh", "Rh", "Rh", "Rh", "Hf", "Hf", "Hf", "Hf", "Hf", "Hf", "Hf", "Hf", "Rh", "Rh", "Rh", "Rh", "Rh", "Rh", "Rh", "Rh", "Hf", "Hf", "Hf", "Hf", "Hf", "Hf", "Hf", "Hf"], "cartesian_positions_angstrom": [[3.398, 6.997, -16.834], [-0.857, 8.974, -16.65], [-5.871, 4.147, -16.862], [1.158, 3.119, -16.744], [-2.859, 5.142, -16.623], [-3.833, 8.072, -16.646], [0.193, 6.125, -16.59], [-2.184, 2.268, -16.101], [2.264, 5.547, -14.907], [-0.279, 0.908, -15.02], [-0.435, 4.047, -14.665], [-2.455, 9.86, -14.771], [-2.094, 6.724, -14.624], [0.668, 8.341, -14.546], [-3.58, 3.69, -14.413], [-5.341, 6.542, -14.561], [-5.982, 4.188, -14.517], [-3.943, 8.378, -13.445], [2.801, 7.376, -13.227], [-0.023, 6.049, -13.011], [0.501, 2.391, -12.861], [-0.459, 9.845, -12.751], [-3.588, 5.666, -12.69], [-0.069, 0.423, -11.52], [0.054, 7.926, -11.428], [0.044, 4.201, -11.431], [-3.985, 3.753, -11.357], [-3.94, 7.615, -11.282], [-6.081, 4.001, -10.216], [-1.938, 7.935, -10.066], [-5.98, 8.056, -10.102], [-1.96, 3.947, -10.09], [2.029, 8.118, -10.077], [-2.033, 10.022, -8.607], [-6.043, 5.998, -8.588], [2.069, 6.06, -8.556], [-1.993, 5.953, -8.505], [-2.013, 2.014, -8.452], [-0.05, 10.043, -6.99], [-4.035, 6.008, -7.006], [-3.984, 10.033, -6.986], [0.024, 1.999, -6.97], [0.04, 6.011, -6.997], [-4.012, 4.012, -5.692], [-4.012, 8.024, -5.692], [0.0, 0.0, -5.692], [0.0, 4.012, -5.692], [0.0, 8.024, -5.692], [-6.018, 4.012, -4.398], [2.006, 4.012, -4.398], [2.006, 8.024, -4.398], [-2.006, 4.012, -4.398], [-2.006, 8.024, -4.398], [-2.006, 10.03, -2.846], [-6.018, 6.018, -2.846], [2.006, 6.018, -2.846], [-2.006, 2.006, -2.846], [-2.006, 6.018, -2.846], [0.0, 10.03, -1.294], [-4.012, 6.018, -1.294], [-4.012, 10.03, -1.294], [0.0, 2.006, -1.294], [0.0, 6.018, -1.294], [-4.012, 4.012, 0.0], [-4.012, 8.024, 0.0], [0.0, 0.0, 0.0], [0.0, 4.012, 0.0], [0.0, 8.024, 0.0], [-6.018, 4.012, 1.294], [2.006, 4.012, 1.294], [2.006, 8.024, 1.294], [-2.006, 4.012, 1.294], [-2.006, 8.024, 1.294], [-2.006, 10.03, 2.846], [-6.018, 6.018, 2.846], [2.006, 6.018, 2.846], [-2.006, 2.006, 2.846], [-2.006, 6.018, 2.846], [0.0, 10.03, 4.398], [-4.012, 6.018, 4.398], [-4.012, 10.03, 4.398], [0.0, 2.006, 4.398], [0.0, 6.018, 4.398], [-4.012, 4.012, 5.692], [-4.012, 8.024, 5.692], [0.0, 0.0, 5.692], [0.0, 4.012, 5.692], [0.0, 8.024, 5.692], [-6.051, 4.058, 7.014], [2.005, 3.971, 6.938], [2.015, 8.044, 7.01], [-1.988, 4.001, 6.972], [-2.013, 8.004, 7.014], [2.082, 5.957, 8.453], [-2.065, 10.047, 8.519], [-2.005, 5.965, 8.562], [-1.99, 2.035, 8.582], [-6.072, 6.079, 8.607], [-4.043, 5.847, 10.083], [-4.063, 2.146, 10.018], [-0.045, 2.422, 10.158], [0.138, 6.133, 10.09], [-4.052, 9.943, 10.145], [-3.668, 7.854, 11.223], [0.084, 8.201, 11.225], [-4.328, 3.947, 11.574], [-0.328, 4.389, 11.669], [2.298, 5.915, 12.146], [0.234, 1.76, 12.37], [-1.697, 7.673, 12.584], [-2.379, 4.231, 12.825], [1.658, 8.259, 12.991], [-5.021, 7.541, 13.201], [-5.911, 3.039, 13.208], [3.851, 7.768, 13.678], [-5.74, 5.299, 13.731], [0.866, 3.829, 13.788], [-0.441, 9.329, 13.857], [-3.296, 9.09, 13.699], [-1.669, 2.278, 13.951], [-3.046, 6.248, 13.804], [0.301, 6.646, 14.184], [-3.889, 3.701, 15.234], [2.39, 5.679, 15.423], [-0.999, 4.71, 15.462], [0.332, 1.65, 15.608], [-1.771, 7.737, 15.684], [-2.683, 10.722, 15.804], [1.327, 8.615, 15.804], [-4.792, 6.731, 15.874], [-1.828, 2.756, 17.066], [3.324, 7.57, 17.526], [-5.654, 4.561, 17.495], [-0.701, 9.619, 17.416], [0.217, 6.658, 17.307], [1.07, 3.836, 16.911], [-3.66, 8.613, 17.529], [-2.737, 5.655, 17.482], [1.371, 8.648, 19.064], [2.241, 5.507, 18.877], [-2.706, 10.626, 19.095], [-1.674, 7.605, 19.068], [-0.697, 4.542, 18.948], [0.312, 1.676, 18.936], [-4.738, 6.604, 19.061], [-3.634, 3.561, 18.973], [-1.684, 2.593, 20.844], [3.327, 7.644, 20.658], [-5.675, 4.579, 20.624], [-0.676, 9.605, 20.768], [0.34, 6.572, 20.509], [1.322, 3.553, 20.742], [-3.697, 8.63, 20.738], [-2.665, 5.572, 20.702], [1.25, 8.546, 22.484], [2.272, 5.646, 22.268], [-2.697, 10.657, 22.407], [-1.676, 7.6, 22.457], [-0.614, 4.681, 22.554], [0.291, 1.606, 22.35], [-4.644, 6.554, 22.334], [-3.684, 3.553, 22.403]]}}], "notes_on_the_results": {"notes": ["in cells 1, 2, 3 and 4 the two interfaces together are rich in the semiconductor's anions, as the search could choose among a face's endings and add atoms; a real contact with fewer to draw on could have another barrier", "the chemical potentials given are in the middle of the range that the two crystals allow; the search could add or remove atoms at those, as if from a reservoir, and the interface energy includes what that gained; had the two crystals been their only source, with pure elements left over, the same cells would give about 0.7 J/m², or less if those elements reacted in turn", "in 1 of its 4 cells the two crystals have mixed, so the interface isn't abrupt: the barrier there is that of the mixed layer found, and not of the contact's own crystal and face, and the interface energy includes the heat of that reaction, as far as this thin cell and short search let it go"]}, "run_times": ["structure search with the learned potential PET-MAD, 4 runs (162 to 199 atoms): 709 to 799 s each on 16 vCPUs (AMD EPYC, Intel Xeon).", "r²SCAN relaxation in our DFT code, 4 runs (162 to 199 atoms): 429 to 1,388 s each on 16 vCPUs (AMD EPYC, Intel Xeon).", "r²SCAN single point in our DFT code (199 atoms): 908 s on 60 vCPUs (AMD EPYC).", "r²SCAN single point in our DFT code, 3 runs (162 to 187 atoms): 280 to 605 s each on 16 vCPUs (AMD EPYC)."]}